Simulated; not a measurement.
{"formula": "MgCd3Se4", "space_group": "P-43m", "property": "point defect", "of": {"defect": "Al on Mg's site"}, "method": {"name": "r²SCAN+rVV10 supercell at one k-point, searched from several starting structures in PBEsol, corrected for its size, and set against HSE06's band edges", "program": "VASP 6.6.1, with our DFT code for the band edges and the permittivity, and pydefect 0.10.1 for the correction", "known_error": "Twenty donors' levels were 0.15 eV from measured ones on average, but the seven deeper than 0.1 eV were 0.4 off and the worst 1.4; formation energies were 0.5 eV off for Schottky and Frenkel pairs, nearly all in halides, and a like calculation of neutral oxygen vacancies was 0.8 eV off."}, "notes": ["Charges from +1 to −1 were calculated, in a supercell of 48 atoms whose images lie 10.5 Å apart. There, at one mean-value k-point, away from Γ, VASP relaxed nine defect structures with PBEsol, and then, with r²SCAN+rVV10, the best at each charge that the defect held. A relaxation stops, often at its first step in the second functional, once it is predicted to gain under 4 meV more in the first or 8 meV in the second, and that gain is counted. One that runs out of steps may have up to 50 meV left. The size correction (after Kumagai and Oba) uses a static permittivity of 8.8.", "Only the nearest neighbours are listed, so longer bonds may be left out.", "The remaining notes are on the crystal's structure and ground state.", "The gap in r²SCAN+rVV10 is typically 20 to 30% too narrow, by our tests."], "caution": "Some of these results are doubtful; see the notes after them.", "values": {"host_band_gap_eV": 2.04, "stable_charges": [1, 0], "transition_levels": [{"charges": "+1/0", "above_valence_band_eV": 2.01, "below_conduction_band_eV": 0.02, "kind": "shallow donor"}], "formation_energy_with_fermi_level_at_valence_band_top_eV": {"+1": -1.62, "0": 0.39}, "formation_energy_with_fermi_level_in_mid_gap_eV": -0.6, "growth_for_these_energies": {"favours_the_defect": "most", "chemical_potentials_from_elements_at_0_K_eV": {"Al": -0.44, "Mg": -1.49}, "in_equilibrium_with": ["the phases into which the crystal would decompose, in its place", "elemental Cd", "solid CdSe from the Materials Project", "solid CdAl₂Se₄ from the Materials Project"]}}, "structure": {"cell": {"a": 6.057}, "sites": [["Mg", "1a", 0, 0, 0], ["Cd", "3c", 0, 0.5, 0.5], ["Se", "4e", 0.2446, 0.2446, 0.2446]], "relaxed_in": "r²SCAN+rVV10", "starting_structure": "a calculated one from the Open Quantum Materials Database"}, "ground_state": {"method": "r²SCAN+rVV10", "program": "our DFT code", "energy_above_hull_meV_per_atom": 8, "magnetic_order": "none"}, "notes_on_the_results": {"notes": ["Aligned by the mean electrostatic potential, HSE06's valence-band top lies 0.28 eV below r²SCAN+rVV10's, and its conduction-band bottom 0.21 eV above r²SCAN+rVV10's, whose gap is 1.54 eV with the supercell's settings. Unless it is said below, a deep level stays put while those edges move, so its depth changes by that edge's shift.", "The level (+1/0) is shallow: no deeper state of its electron was found by a search that began in PBEsol, and a hydrogen-like model with a calculated band mass of 0.15 free-electron masses binds it by roughly 0.025 eV.", "At a charge of +1, it has 4 Se at 2.42 Å, where Mg had 4 Se at 2.57 Å.", "These energies put the crystal 8 meV per atom above its competing phases of other formulas, which is within the functional's error, so it is taken as level with them, which narrows the chemical potentials' range or fixes them.", "With the Fermi level at the valence-band top, the formation energy is 4.39 eV at a charge of −1. By these runs that charge is never stable, and in a larger cell the defect may not keep it.", "With the Fermi level less than 1.62 eV above the valence-band top its energy is below zero, so it would form until it had pushed the Fermi level back."]}, "run_times": {"this_property": ["Our DFT code, r²SCAN single point, 2 runs (8 atoms): 5 s (54 k-points) and 8 s (256 k-points) on 4 vCPUs.", "Our DFT code, r²SCAN single point with band energies, 3 runs (8 atoms): from 3 s (54 k-points, bands at 2 k-points) to 10 s (5×5×5 k-mesh, bands at 4 k-points) on 4 vCPUs, summing to 23 s.", "Our DFT code, HSE06 single point (8 atoms, 54 k-points): 14 s on 16 vCPUs (AMD EPYC).", "Our DFT code, r²SCAN DFPT Γ-point phonons, permittivity and Born charges with their ground state (8 atoms, 5×5×5 k-mesh, further k-points of its own for the field's response): 40 s on 16 vCPUs (AMD EPYC).", "pydefect, finite-size charge corrections, 8 runs: 2 to 3 s each on 4 vCPUs (AMD EPYC), summing to 19 s.", "Its runs, timed or not, include those on the perfect crystal, and any on an element, but not those behind its hull of competing phases."]}}